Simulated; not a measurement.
{"formula": "NbW5", "space_group": "Cmmm", "property": "Bader charges", "method": {"name": "r²SCAN, with Bader's analysis of the density", "program": "our DFT code", "known_error": "In our tests on over 100 crystals, our DFT code's and VASP's mean charges of an element differed by 0.01 e in the median, and by about 0.3 e at most, in perchlorates, where our DFT code's match a calculation with all the electrons."}, "notes": ["A Bader charge is not an oxidation state: in a salt it's usually smaller, and in an alloy it also counts how the atoms share the space.", "Our own script averages the atoms' charges, and gives any maximum of the density on a bond between two like atoms of a non-metal or metalloid to those atoms.", "Electrons between the atoms, as in an electride, count as an atom's unless the density has a maximum there.", "The values leave out spin–orbit coupling."], "values": {"mean_charges_e": {"Nb": 0.83, "W": -0.17}, "mean_basin_volumes_Å3": {"Nb": 13.3, "W": 16.8}}, "structure": {"cell": {"a": 4.507, "b": 9.567, "c": 4.507}, "sites": [["Nb", "2a", 0, 0, 0], ["W", "2c", 0.5, 0, 0.5], ["W", "4i", 0, 0.3316, 0], ["W", "4j", 0, 0.1678, 0.5]], "relaxed_in": "r²SCAN", "starting_structure": "a calculated one from the Alexandria database"}, "ground_state": {"method": "r²SCAN", "program": "our DFT code", "energy_above_hull_meV_per_atom": 0, "magnetic_order": "none"}, "run_times": {"this_property": ["Our DFT code, r²SCAN single point with Bader charges (6 atoms, 972 k-points): 31 s on 4 vCPUs (AMD EPYC)."]}}